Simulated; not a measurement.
{"formula": "Cs4NaPu3O12", "space_group": "Im-3m", "property": "effective masses", "method": {"name": "r²SCAN without spin–orbit coupling or phonons, as the bare bands' conductivity masses, averaged over each edge's carriers at 300 K", "program": "The DFT code and BoltzTraP2 26.3.1"}, "notes": ["The distance to the next band is the least at one k-point, among the states within 0.1 eV of the edge.", "The masses are averaged over magnetic domains.", "A density-of-states mass is that of one band with both spins which would hold as many carriers.", "The moments are held in their order, which a real crystal may have lost at 300 K. Another order, even of nearly the same energy, can halve or double a heavy mass.", "In reality an actinide's 5f bands are much changed by spin–orbit coupling and by correlation, which are left out, so the figures for any edge that is made of them are only a rough guide.", "The remaining notes are on the crystal's structure and ground state.", "A partly filled 5f shell has several states in r²SCAN, and a calculation can end in one that is up to 0.1 eV per atom above the lowest, with another gap and another ranking of the magnetic orders.", "r²SCAN puts the filled 5f levels of plutonium too high and the empty ones too low, so the real gap may be much wider than r²SCAN's, as it was by 1.5 to 2 eV in our tests of three dioxides.", "With spin–orbit coupling a gap in r²SCAN is usually too narrow, so it needn't be nearer the real one than the gap without.", "r²SCAN can choose the wrong magnetic order, or give one to a crystal that really has none."], "caution": "Some of these results are doubtful; see the notes after them.", "values": {"electron_mass_mₑ": 3.0, "electron_density_of_states_mass_mₑ": 1.8, "effective_density_of_conduction_states_at_300_K_per_cm3": 6.1e+19, "conduction_bottom_at": "Γ", "distance_to_the_next_conduction_band_of_its_spin_eV": 0.36, "distance_to_the_conduction_bottom_of_the_other_spin_eV": 0.39, "hole_mass_mₑ": 5.8, "hole_density_of_states_mass_mₑ": 3.3, "effective_density_of_valence_states_at_300_K_per_cm3": 1.5e+20, "valence_top_at": "N", "distance_to_the_next_valence_band_of_its_spin_eV": 0.11, "distance_to_the_valence_top_of_the_other_spin_eV": 0.65}, "structure": {"cell": {"a": 8.832}, "sites": [["Cs", "8c", 0.25, 0.25, 0.25], ["Na", "2a", 0, 0, 0], ["Pu", "6b", 0, 0.5, 0.5], ["O", "12d", 0.25, 0, 0.5], ["O", "12e", 0.2912, 0, 0]], "relaxed_in": "r²SCAN", "starting_structure": "a calculated one from the Alexandria database"}, "ground_state": {"method": "r²SCAN", "program": "dft", "energy_above_hull_meV_per_atom": 2, "magnetic_order": "ferrimagnetic", "kind_of_order_is_decided_in_this_method": false}, "notes_on_the_results": {"notes": ["The gap of these bands, 0.62 eV, is well under HSE06's, 2.24, so their edges may be other states than the real ones, or have other shapes.", "The remaining notes are on the crystal's structure and ground state.", "The ground state's moments on plutonium are the spins alone, without the orbital moments that spin–orbit coupling brings. The real moments on plutonium, and their order, may be quite different, or they may vanish.", "The magnetic order is undecided, since the lowest states are too close to rank with confidence.", "A distortion to a lower symmetry strains the crystal by up to 0.5% and shifts atoms by up to 0.10 Å, which is averaged out in the structure that is given."], "on_the_method": {"known_error": "We have no test on magnets or on bands as narrow as its holes', whose masses depend strongly on the functional, and whose real carriers often hop as small polarons."}}, "run_times": {"this_property": ["r²SCAN single point with band energies, 4 runs (20 atoms, 105 k-points, spin-polarised): from 44 s (bands at 54 k-points) to 2.6 min (bands at 320 k-points) on 16 vCPUs, summing to 6.7 min.", "BoltzTraP2, band interpolation and Boltzmann transport (20 atoms, 5 bands, 318 irreducible k-points): 5 s on 4 vCPUs (AMD EPYC).", "Together these used 1.8 vCPU-hours."]}}